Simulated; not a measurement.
{"formula": "MnPd2Sn4", "space_group": "R-3m", "property": "Mössbauer parameters", "of": {"nucleus": "119Sn"}, "method": {"name": "r²SCAN", "program": "dft", "known_error": "In our tests its isomer shifts missed 27 measured ones by 0.12 mm/s on average, and its splittings were typically a quarter off, and too large for tin(II)."}, "notes": ["The parameters are for atoms at rest. Velocities are for the γ ray of 23.87 keV. The splitting has the sign of eQVzz, for the excited level's tabulated quadrupole moment Q of −132 mb (Stone, IAEA, INDC(NDS)-0833, 2021). A site's number counts its element's sites in the structure's order.", "The hyperfine field rests on the calculated magnetic order, leaves out its orbital and dipolar parts, and isn't given as a value. At Sb in Pd₂MnSb it was 15% too large (Phys. Rev. C 13, OSTI 7362589).", "The isomer shift is against CaSnO₃ or SnO₂, from the density at the nucleus by a straight line that is fitted to the measured shifts of 27 sites. How well it ranks similar crystals hasn't been tested.", "Spin–orbit coupling is left out, which can move the gradients at and beside Sn. In our tests it moved some heavy elements' by next to nothing, and Bi's in Bi₂Se₃ by over half.", "The gradients are those of the magnetic state, whose order, uneven filling of the orbitals or slight distortion can give a site a gradient or an asymmetry that the structure's symmetry forbids.", "The remaining notes are on the crystal's structure and ground state.", "r²SCAN puts grey tin, the reference for Sn, about 0.1 eV per atom too far below white tin, the metal (against the real difference in Mehl et al., arXiv:2010.07168). So a metal's formation energy can be about 0.1 eV too high for each Sn atom, as our fit to measured intermetallics also finds, with a wide scatter. That changes its energy above the hull only where elemental Sn is a competing phase.", "r²SCAN can give a metal moments that are too large, or that the real one lacks, and can choose the wrong order."], "structure": {"cell": {"a": 4.356, "c": 27.633}, "sites": [["Mn", "3a", 0, 0, 0], ["Pd", "6c", 0, 0, 0.0962], ["Sn", "6c", 0, 0, 0.2005], ["Sn", "6c", 0, 0, 0.3846]], "relaxed_in": "r²SCAN", "starting_structure": "a calculated one from the Alexandria database"}, "values": {"sites": {"Sn1": {"isomer_shift_mm_per_s": 2.06, "quadrupole_splitting_mm_per_s": -0.35, "Vzz_1e21_V_per_m2": 4.26, "asymmetry": 0, "Vzz_axis": "along c (towards a neighbouring Pd)", "contact_hyperfine_field_T": null}, "Sn2": {"isomer_shift_mm_per_s": 2.06, "quadrupole_splitting_mm_per_s": -0.77, "Vzz_1e21_V_per_m2": 9.23, "asymmetry": 0, "Vzz_axis": "along c", "contact_hyperfine_field_T": null}}, "mean_isomer_shift_mm_per_s": 2.06}, "ground_state": {"method": "r²SCAN", "program": "dft", "energy_above_hull_meV_per_atom": 12, "magnetic_order": "antiferromagnetic"}, "notes_on_the_results": {"notes": ["At Sn1 the calculation gives a contact hyperfine field of size 15.2 T.", "At Sn2 the calculation gives a contact hyperfine field of size 7.3 T.", "By Löwdin's projections, Sn1's valence shell holds 1.46 s and 2.53 p electrons, of which the p orbital along the axis of Vzz holds 0.82 electrons, and the two across it 0.85 each on average; Sn2's valence shell holds 1.56 s and 2.82 p electrons, of which the p orbital along the axis of Vzz holds 0.87 electrons, and the two across it 0.98 each on average. These counts move charge from anions to cations, so they compare only between sites with like neighbours, and to about 0.03 electron. In our tests an imbalance of under 0.2 electron followed the gradient poorly. In a few test crystals an s electron was worth about +3.6 mm/s of shift, and a p electron −0.4."]}, "run_times": {"this_property": ["r²SCAN single point with electric field gradients, 2 runs (14 atoms, spin-polarised): 24 s (361 k-points) and 43 s (675 k-points) on 16 vCPUs (AMD EPYC).", "r²SCAN single point (14 atoms, 361 k-points, spin-polarised): 31 s on 16 vCPUs (AMD EPYC).", "Together these used 26 vCPU-minutes."]}}